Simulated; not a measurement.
{"formula": "Mg14ZnCrO16", "space_group": "Pmmm", "property": "dielectric response", "method": {"name": "r²SCAN+U (U = 1 eV on Cr) finite displacements for the vibrations and the Born charges, by forces and Berry phases, and HSE06 perturbation theory for the electronic permittivity, at 0 K, in its magnetic order", "program": "dft", "known_error": "In our tests of this method on magnetic insulators in which HSE06 gave a value, most of them with a U, the electronic permittivity was typically 5% from the measured one (12 crystals, whose mean errors reached 10%), and the static one typically 7% (15, many measured at room temperature, whose mean errors reached 21%)."}, "notes": ["Perturbation theory here doesn't take r²SCAN with spin, so the electronic permittivity is HSE06's, on the same structure.", "But for a few atoms, the crystal's cell is nearly 16 copies of a smaller one. The smaller cell's bands and phonon branches are folded into this one's zone, so a gap may be direct, or a state or mode lie at Γ, only by that folding.", "The indices and the reflectance, at normal incidence, hold well below the gap and above the vibrations, and the polarisability is by Clausius and Mossotti's relation. A single permittivity is a mean over directions, and the single index and the reflectance follow from the mean electronic permittivity. The principal indices are listed lowest first, and the birefringence is their spread.", "Tensors have x along a and y in the plane of a and b, and a Born tensor is that of the atom at its site's listed position, with a row for each direction of the field. An element's sites are numbered in the structure's order.", "The listed frequencies are harmonic, at Γ and transverse, with each degenerate set given once. Stability away from Γ wasn't calculated.", "The remaining notes are on the crystal's structure and ground state.", "In our tests on oxides, the gap in r²SCAN with a U missed measured ones by 0.5 eV on average, and was about as often too wide as too narrow.", "r²SCAN+U can choose the wrong magnetic order, or give one to a crystal that really has none."], "caution": "Some of these results are doubtful; see the notes after them.", "values": {"static_permittivity": 10.7, "electronic_permittivity": 3.2, "ionic_permittivity": 7.5, "refractive_index": 1.79, "principal_refractive_indices": [1.773, 1.795, 1.799], "birefringence": 0.026, "reflectance_below_the_gap": 0.08, "electronic_polarisability_Å3_per_formula_unit": 30.5, "static_permittivity_tensor": [[10.5, 0, 0], [0, 10.1, 0], [0, 0, 11.5]], "electronic_permittivity_tensor": [[3.22, 0, 0], [0, 3.14, 0], [0, 0, 3.24]], "born_charges_e": [{"site": "Mg1", "mean": 2.01, "tensor": [[1.97, 0, 0], [0, 2.08, 0], [0, 0, 1.98]]}, {"site": "Mg2", "mean": 2.08, "tensor": [[2.0, 0, 0], [0, 2.25, 0], [0, 0, 1.99]]}, {"site": "Mg3", "mean": 2.01, "tensor": [[2.01, 0, 0], [0, 2.0, 0], [0, 0, 2.01]]}, {"site": "Mg4", "mean": 2.0, "tensor": [[2.01, 0, 0], [0, 2.01, 0], [0, 0, 1.97]]}, {"site": "Mg5", "mean": 2.01, "tensor": [[1.99, 0, 0], [0, 2.05, 0], [0, 0, 1.99]]}, {"site": "Mg6", "mean": 1.98, "tensor": [[2.03, 0, 0], [0, 1.89, 0], [0, 0, 2.03]]}, {"site": "Mg7", "mean": 2.0, "tensor": [[1.98, 0, 0], [0, 2.01, 0.04], [0, 0.04, 2.02]]}, {"site": "Zn", "mean": 2.25, "tensor": [[2.32, 0, 0], [0, 2.12, 0], [0, 0, 2.3]]}, {"site": "Cr", "mean": 2.01, "tensor": [[2.08, 0, 0], [0, 2.02, 0], [0, 0, 1.94]]}, {"site": "O1", "mean": -2.02, "tensor": [[-2.0, 0, 0], [0, -2.09, 0], [0, 0, -1.98]]}, {"site": "O2", "mean": -2.02, "tensor": [[-1.96, 0, 0], [0, -2.12, 0], [0, 0, -1.99]]}, {"site": "O3", "mean": -2.11, "tensor": [[-2.49, 0, 0], [0, -1.81, 0], [0, 0, -2.05]]}, {"site": "O4", "mean": -1.98, "tensor": [[-2.6, 0, 0], [0, -1.59, 0], [0, 0, -1.75]]}, {"site": "O5", "mean": -2.06, "tensor": [[-1.96, 0, 0], [0, -2.21, 0], [0, 0, -2.02]]}, {"site": "O6", "mean": -1.98, "tensor": [[-1.77, 0, 0], [0, -2.36, 0], [0, 0, -1.83]]}, {"site": "O7", "mean": -2.03, "tensor": [[-1.98, 0, 0], [0, -2.11, 0], [0, 0, -2.0]]}, {"site": "O8", "mean": -2.07, "tensor": [[-1.98, 0, 0], [0, -1.78, 0], [0, 0, -2.45]]}, {"site": "O9", "mean": -1.98, "tensor": [[-1.98, 0, 0], [0, -1.98, -0.02], [0, -0.02, -1.98]]}], "infrared_active_frequencies_cm-1": [154, 155, 181, 186, 210, 228, 249, 251, 257, 265, 281, 282, 286, 289, 309, 311, 331, 337, 339, 340, 346, 361, 365, 365, 381, 385, 389, 392, 400, 403, 405, 411, 413, 417, 418, 428, 433, 435, 440, 443, 446, 450, 466, 474, 488, 494, 502, 502, 531, 544, 545, 560, 574, 601, 607], "permittivity_that_each_adds": [0.1, 0.03, 0.0, 0.01, 0.07, 0.0, 0.06, 0.01, 0.01, 0.0, 0.0, 0.04, 0.0, 0.0, 0.06, 0.03, 0.0, 0.0, 0.01, 0.12, 0.89, 0.01, 0.07, 1.52, 1.62, 0.1, 0.37, 0.01, 0.04, 0.0, 0.43, 1.47, 0.0, 0.07, 0.1, 0.01, 0.0, 0.01, 0.01, 0.01, 0.0, 0.01, 0.04, 0.02, 0.03, 0.0, 0.05, 0.0, 0.01, 0.01, 0.01, 0.0, 0.01, 0.0, 0.0], "other_optical_frequencies_cm-1": [209, 210, 213, 218, 255, 257, 305, 314, 316, 323, 324, 330, 346, 349, 363, 373, 374, 375, 376, 384, 407, 408, 409, 415, 423, 429, 445, 448, 455, 464, 475, 492, 495, 501, 578, 597, 613, 635], "highest_polar_longitudinal_frequency_cm-1": 718}, "structure": {"cell": {"a": 4.216, "b": 8.398, "c": 8.52}, "sites": [["Mg", "1a", 0, 0, 0], ["Mg", "1c", 0, 0, 0.5], ["Mg", "2o", 0.5, 0.2499, 0], ["Mg", "2p", 0.5, 0.25, 0.5], ["Mg", "2s", 0.5, 0, 0.2497], ["Mg", "2t", 0.5, 0.5, 0.2459], ["Mg", "4u", 0, 0.2507, 0.2472], ["Zn", "1e", 0, 0.5, 0], ["Cr", "1g", 0, 0.5, 0.5], ["O", "1b", 0.5, 0, 0], ["O", "1d", 0.5, 0, 0.5], ["O", "1f", 0.5, 0.5, 0], ["O", "1h", 0.5, 0.5, 0.5], ["O", "2m", 0, 0.2424, 0], ["O", "2n", 0, 0.2516, 0.5], ["O", "2q", 0, 0, 0.2523], ["O", "2r", 0, 0.5, 0.2383], ["O", "4v", 0.5, 0.2505, 0.2505]], "relaxed_in": "r²SCAN+U (U = 1 eV on Cr)", "starting_structure": "a calculated one from the Materials Project"}, "ground_state": {"method": "r²SCAN+U", "program": "dft", "energy_above_hull_meV_per_atom": 55, "magnetic_order": "ferromagnetic", "kind_of_order_is_decided_in_this_method": false}, "notes_on_the_results": {"notes": ["Of the 7.50 that the ions add to the mean permittivity, 1.62 comes from the vibration at 381 cm⁻¹ (kinetic energy 53% O and 47% Mg), 1.52 from that at 365 cm⁻¹ (62% O and 38% Mg) and 1.47 from that at 411 cm⁻¹ (52% Mg and 47% O). The lowest vibration that adds 0.1 or more is at 154 cm⁻¹ (70% Zn, 12% Cr and 11% Mg), and adds 0.10. The polar vibrations' mean frequency, weighted by what each adds and taken over inverse squares, is 357 cm⁻¹.", "The lowest optical vibration's kinetic energy is 70% Zn, 12% Cr and 11% Mg, and the highest one's 73% O and 27% Mg.", "Where the gap without exact exchange is narrow or closed, as it is here, HSE06's electronic permittivity can be far off.", "The structure's symmetry forbids piezoelectricity.", "For comparison, the crystal was relaxed again and calculated wholly in PBEsol, with a U of 2.8 eV on Cr. Its volume there is 0.6% larger. Its gap on the k-mesh is then 0.58 eV. That gives a mean electronic permittivity of 3.66 and a static one of 11.6, with the lowest vibration at 148 cm⁻¹. That relaxation, and any run in PBEsol with phonons or Berry phases, count in this record's times, but not in its values.", "The remaining notes are on the crystal's structure and ground state.", "The magnetic order is undecided, since the lowest states are too close to rank with confidence.", "The gap depends on the order: in r²SCAN+U and on the same k-points, another state, with opposed spins and no net moment, has a gap that is 0.15 eV wider."]}, "run_times": {"this_property": ["r²SCAN+U finite-difference Γ-point phonons with their ground state (32 atoms, 72 k-points, spin-polarised): 12 min on 16 vCPUs (Intel Xeon).", "r²SCAN+U single point with Berry-phase polarisation, 49 runs (32 atoms, 225 k-points, spin-polarised): 24 s to 4.2 min each on 16 vCPUs, summing to 67 min.", "HSE06 single point (32 atoms, 24 k-points, spin-polarised): 4.7 min on 16 vCPUs (Intel Xeon).", "HSE06 DFPT permittivity and Born charges with their ground state (32 atoms, 24 k-points, further k-points of its own for the field's response, spin-polarised): 8.9 min on 32 vCPUs (Intel Xeon).", "PBEsol+U single point, 2 runs (32 atoms, 32 k-points, spin-polarised): 30 to 36 s each on 4 vCPUs (Intel Xeon).", "PBEsol+U single point, 2 runs (32 atoms, spin-polarised): 19 s (144 k-points) and 25 s (192 k-points) on 16 vCPUs (Intel Xeon).", "PBEsol+U search for the lowest filling of the orbitals (32 atoms, 8 k-points, spin-polarised, light settings): 20 s on 4 vCPUs (Intel Xeon).", "PBEsol+U relaxation (32 atoms, 72 k-points, spin-polarised, 6 steps): 39 s on 16 vCPUs (Intel Xeon).", "PBEsol+U single point with band energies, 2 runs (32 atoms, 144 k-points, spin-polarised): 17 s (bands at 8 k-points) and 68 s (bands at 112 k-points) on 16 vCPUs.", "PBEsol+U DFPT Γ-point phonons, permittivity and Born charges with their ground state (32 atoms, 60 k-points, further k-points of its own for the field's response, spin-polarised): 5.0 min on 16 vCPUs (Intel Xeon).", "Together these used 29 vCPU-hours."]}}